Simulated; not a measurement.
{"material": "amorphous Zr₀.₈Hf₀.₂O₁.₂₂N₀.₅₂ on Ge", "family": "amorphous insulators on silicon, germanium and other cubic channels", "design": {"channel": "Ge", "host": "Zr", "guest": "Hf", "share": 0.2, "nitrogen": 0.3}, "what": "one periodic stack of amorphous Zr₀.₈Hf₀.₂O₁.₂₂N₀.₅₂ and Ge(001), with two interfaces", "formula": "Hf9Zr37Ge88N28O66", "method": "A stack is periodic, with two abrupt interfaces on Ge(001), and has no native oxide, interlayer, hydrogen or fixed charge. The insulator has just enough extra anions to take the electrons of the faces' cut bonds. The insulator was melted and quenched between the faces by the learned potential PET-MAD, with every mass set to 25 u, under restraints that keep the channel whole, its back bonds free of anions, the anions apart and the film unpolarised. Then r²SCAN relaxed it for up to about eight steps at one k-point, with the channel's inner planes held, and lined up the two sides by the potentials at their atoms. The insulator's edges are medians over 6 cells of the glass alone, which PET-MAD quenched and r²SCAN relaxed. They are from PBE0 with 1/ε∞ of exact exchange, in one snapshot of PET-MAD's zero-point and 300 K vibrations. The channel's edges are HSE06's at r²SCAN's lattice, with the valence edge raised as spin–orbit coupling raises r²SCAN's. The code is our DFT code, but for the channel's lattice and spin–orbit shift and the glass's ε∞, which are VASP's.", "check_against_measurements": {"summary": "This method failed its check, against internal photoemission from one group on 12 channels and photoemission from seven groups on silicon. Between channels, a change in the insulator's conduction edge over the channel's valence edge was 0.68 eV off (root mean square), where 0.5 was allowed and predicting no change gives 0.70. A change of insulator was 0.69 eV off for electrons, against 0.64, and 0.87 for holes, against 0.92. Without silica, both were about twice as far off as predicting no change. Against internal photoemission, the conduction edges of insulators other than silica lay 0.5 eV too low on silicon, on average, and 0.5 eV too high on germanium. Barriers for holes were 0.7 eV too high on average, and Al₂O₃'s and HfO₂'s on silicon 0.9 to 2.3 eV too high. Nine of the alloy channels weren't compared, SiGe among them. The channel's gap, which the barrier for electrons subtracts, is unchecked, as are the density, the permittivity and the bonds.", "properties": {}}, "caveats": ["The potential feels no long-range field, and it sets where the ions near the interface end up, and so the interface's dipole. Melting eight pairs again in r²SCAN moved their mean barriers by up to 0.7 eV, and the standard errors leave that out.", "A stack has a gap if r²SCAN gives it over 0.3 eV at its one k-point. The others are averaged in, and the mean is unsound if they are the majority.", "By our own rule, a cell is partly crystallised if its cations' strongest Bragg peak is over half a perfect crystal's. Glassy ones have 0.15 to 0.4 of it, and some lie between.", "The hybrid's gaps of these glasses can miss those of real films by about 2 eV either way. Silica's is 9.9 eV against a measured 8.9 (Afanas'ev and Stesmans, 2000)."], "this_stack": {"electron_barrier_ev": 1.589, "hole_barrier_ev": 1.78, "r2scan_gap_at_one_k_point_ev": 0.166}, "mean_of_all_stacks": {"electron_barrier_ev": 1.471, "hole_barrier_ev": 1.901, "percent_with_a_gap": 60.0}, "partly_crystallised": false, "strongest_bragg_peak_of_the_cations": 0.277, "mean_atom_of_the_channel_faces": {"bonds_to_insulator_anions": 1.688, "bonds_to_insulator_cations": 0.125, "bonds_along_the_face": 0.125, "share_with_under_four_bonds": 0.25}, "largest_force_left_ev_angstrom": 0.051, "quench_ps": 13.8, "structure_from_learned_potential": {"lattice_angstrom": [[11.361, 0.0, 0.0], [0.0, 11.361, 0.0], [0.0, 0.0, 31.063]], "sites_fractional": [["Ge", 0.0089, 0.9908, 0.4447], ["Ge", 0.2173, 0.1921, 0.4679], ["Ge", 0.0624, 0.5508, 0.4654], ["Ge", 0.2735, 0.7561, 0.4731], ["Ge", 0.5156, 0.0056, 0.4507], ["Ge", 0.7237, 0.2151, 0.4552], ["Ge", 0.5195, 0.5351, 0.4492], ["Ge", 0.8114, 0.8062, 0.4739], ["Ge", 0.132, 0.3705, 0.4214], ["Ge", 0.3652, 0.1182, 0.4105], ["Ge", 0.1497, 0.8581, 0.4116], ["Ge", 0.3613, 0.6361, 0.4118], ["Ge", 0.6296, 0.375, 0.4138], ["Ge", 0.8674, 0.1176, 0.4056], ["Ge", 0.6443, 0.8608, 0.4169], ["Ge", 0.8916, 0.641, 0.4217], ["Ge", 0.001, 0.2556, 0.3687], ["Ge", 0.2482, 0.9957, 0.364], ["Ge", 0.0043, 0.7514, 0.3672], ["Ge", 0.248, 0.4943, 0.3683], ["Ge", 0.4973, 0.2521, 0.3677], ["Ge", 0.7437, 0.9913, 0.3641], ["Ge", 0.5037, 0.7499, 0.3681], ["Ge", 0.7601, 0.5077, 0.3709], ["Ge", 0.125, 0.125, 0.32], ["Ge", 0.375, 0.375, 0.32], ["Ge", 0.125, 0.625, 0.32], ["Ge", 0.375, 0.875, 0.32], ["Ge", 0.625, 0.125, 0.32], ["Ge", 0.875, 0.375, 0.32], ["Ge", 0.625, 0.625, 0.32], ["Ge", 0.875, 0.875, 0.32], ["Ge", 0.0, 0.0, 0.2743], ["Ge", 0.25, 0.25, 0.2743], ["Ge", 0.0, 0.5, 0.2743], ["Ge", 0.25, 0.75, 0.2743], ["Ge", 0.5, 0.0, 0.2743], ["Ge", 0.75, 0.25, 0.2743], ["Ge", 0.5, 0.5, 0.2743], ["Ge", 0.75, 0.75, 0.2743], ["Ge", 0.125, 0.375, 0.2286], ["Ge", 0.375, 0.125, 0.2286], ["Ge", 0.125, 0.875, 0.2286], ["Ge", 0.375, 0.625, 0.2286], ["Ge", 0.625, 0.375, 0.2286], ["Ge", 0.875, 0.125, 0.2286], ["Ge", 0.625, 0.875, 0.2286], ["Ge", 0.875, 0.625, 0.2286], ["Ge", 0.0, 0.25, 0.1829], ["Ge", 0.25, 0.0, 0.1829], ["Ge", 0.0, 0.75, 0.1829], ["Ge", 0.25, 0.5, 0.1829], ["Ge", 0.5, 0.25, 0.1829], ["Ge", 0.75, 0.0, 0.1829], ["Ge", 0.5, 0.75, 0.1829], ["Ge", 0.75, 0.5, 0.1829], ["Ge", 0.125, 0.125, 0.1372], ["Ge", 0.375, 0.375, 0.1372], ["Ge", 0.125, 0.625, 0.1372], ["Ge", 0.375, 0.875, 0.1372], ["Ge", 0.625, 0.125, 0.1372], ["Ge", 0.875, 0.375, 0.1372], ["Ge", 0.625, 0.625, 0.1372], ["Ge", 0.875, 0.875, 0.1372], ["Ge", 0.9982, 0.0046, 0.091], ["Ge", 0.2486, 0.2507, 0.0909], ["Ge", 0.0044, 0.5028, 0.089], ["Ge", 0.2555, 0.7416, 0.0878], ["Ge", 0.5067, 0.9966, 0.0907], ["Ge", 0.7434, 0.2535, 0.0909], ["Ge", 0.4907, 0.5076, 0.0906], ["Ge", 0.7508, 0.7514, 0.0928], ["Ge", 0.1251, 0.3711, 0.0396], ["Ge", 0.3872, 0.1321, 0.0487], ["Ge", 0.1235, 0.8735, 0.0488], ["Ge", 0.3701, 0.6085, 0.0339], ["Ge", 0.6193, 0.3859, 0.0475], ["Ge", 0.8661, 0.1281, 0.045], ["Ge", 0.632, 0.871, 0.0445], ["Ge", 0.8744, 0.6315, 0.0472], ["Ge", 0.9394, 0.3004, 0.0036], ["Ge", 0.2523, 0.0072, 0.0101], ["Ge", 0.9778, 0.777, 0.0016], ["Ge", 0.2852, 0.4031, 0.9846], ["Ge", 0.4761, 0.2856, 0.001], ["Ge", 0.769, 0.9859, 0.9959], ["Ge", 0.5435, 0.7171, 0.9971], ["Ge", 0.7463, 0.51, 0.0016], ["N", 0.5977, 0.1294, 0.4767], ["Zr", 0.1641, 0.5817, 0.5628], ["Zr", 0.6875, 0.8997, 0.581], ["Zr", 0.557, 0.3544, 0.704], ["O", 0.4466, 0.201, 0.6858], ["O", 0.4926, 0.5556, 0.902], ["N", 0.6595, 0.6176, 0.9715], ["O", 0.5279, 0.2869, 0.8586], ["Zr", 0.8668, 0.783, 0.8356], ["Zr", 0.1956, 0.2835, 0.5688], ["O", 0.2348, 0.0595, 0.6704], ["O", 0.1206, 0.2256, 0.6293], ["N", 0.8695, 0.3638, 0.6664], ["O", 0.1652, 0.5837, 0.6355], ["O", 0.2651, 0.7728, 0.8987], ["Hf", 0.1173, 0.2778, 0.7739], ["N", 0.546, 0.7276, 0.7587], ["O", 0.0445, 0.7171, 0.5813], ["N", 0.528, 0.2718, 0.946], ["O", 0.1828, 0.399, 0.6897], ["O", 0.1852, 0.5698, 0.8802], ["N", 0.8495, 0.4031, 0.9786], ["O", 0.0391, 0.2628, 0.5385], ["N", 0.1865, 0.7154, 0.7012], ["Zr", 0.763, 0.535, 0.6534], ["O", 0.8763, 0.1112, 0.652], ["Zr", 0.3514, 0.6509, 0.8607], ["O", 0.4063, 0.7256, 0.6715], ["O", 0.7016, 0.8548, 0.8089], ["Hf", 0.2433, 0.0762, 0.8293], ["N", 0.8471, 0.8482, 0.6159], ["O", 0.2866, 0.211, 0.7464], ["Zr", 0.931, 0.1787, 0.8474], ["O", 0.5481, 0.4621, 0.8004], ["Zr", 0.4879, 0.0575, 0.6386], ["O", 0.5559, 0.5273, 0.5751], ["Zr", 0.3824, 0.3696, 0.7909], ["N", 0.0743, 0.1111, 0.8029], ["O", 0.3785, 0.9249, 0.6171], ["O", 0.0496, 0.6976, 0.9599], ["N", 0.7713, 0.799, 0.8908], ["O", 0.7192, 0.8861, 0.7217], ["O", 0.9672, 0.6315, 0.8546], ["N", 0.1729, 0.6429, 0.4928], ["O", 0.2698, 0.4389, 0.5617], ["N", 0.0201, 0.3505, 0.8374], ["Zr", 0.8699, 0.9539, 0.9113], ["Zr", 0.5686, 0.803, 0.7], ["N", 0.787, 0.7659, 0.531], ["O", 0.0407, 0.4409, 0.592], ["O", 0.5851, 0.0379, 0.7818], ["Zr", 0.6179, 0.1504, 0.9077], ["O", 0.1621, 0.1142, 0.984], ["N", 0.5185, 0.8017, 0.9483], ["N", 0.5854, 0.6357, 0.4823], ["O", 0.9627, 0.3641, 0.7549], ["Hf", 0.4449, 0.3858, 0.902], ["O", 0.2069, 0.9176, 0.7414], ["Zr", 0.4754, 0.1493, 0.528], ["N", 0.5564, 0.7717, 0.5687], ["O", 0.6358, 0.6735, 0.6557], ["O", 0.0248, 0.0168, 0.5748], ["N", 0.9906, 0.1204, 0.9034], ["Zr", 0.161, 0.1535, 0.9227], ["Zr", 0.9413, 0.8485, 0.5598], ["O", 0.0567, 0.1802, 0.7169], ["Zr", 0.7557, 0.0077, 0.781], ["Zr", 0.4707, 0.6465, 0.6129], ["Hf", 0.6632, 0.3047, 0.8147], ["Zr", 0.09, 0.7126, 0.8993], ["Hf", 0.875, 0.2383, 0.7218], ["O", 0.213, 0.4268, 0.7854], ["O", 0.8098, 0.6488, 0.793], ["O", 0.769, 0.4398, 0.8095], ["Hf", 0.3936, 0.9053, 0.9127], ["O", 0.9338, 0.5979, 0.6656], ["N", 0.7322, 0.0524, 0.9444], ["N", 0.2525, 0.0317, 0.8915], ["O", 0.3253, 0.6999, 0.575], ["N", 0.8944, 0.8938, 0.9759], ["Hf", 0.9384, 0.5057, 0.806], ["O", 0.7972, 0.5209, 0.5908], ["O", 0.7787, 0.488, 0.5087], ["O", 0.5253, 0.0168, 0.5706], ["N", 0.2901, 0.1894, 0.5198], ["N", 0.0011, 0.9125, 0.6844], ["N", 0.2705, 0.2486, 0.8335], ["Hf", 0.6801, 0.6107, 0.5366], ["Zr", 0.0313, 0.4419, 0.6547], ["Zr", 0.2596, 0.2346, 0.6749], ["N", 0.4871, 0.7781, 0.8612], ["O", 0.0418, 0.5986, 0.7681], ["O", 0.7876, 0.2022, 0.783], ["Zr", 0.2863, 0.8725, 0.6798], ["O", 0.3749, 0.9921, 0.797], ["O", 0.1608, 0.8751, 0.6298], ["Zr", 0.8242, 0.9472, 0.6735], ["O", 0.3584, 0.4649, 0.8469], ["O", 0.6758, 0.4917, 0.7188], ["N", 0.4073, 0.4885, 0.642], ["O", 0.5296, 0.26, 0.7652], ["Zr", 0.8918, 0.4066, 0.5462], ["O", 0.0803, 0.1035, 0.4776], ["O", 0.4064, 0.4415, 0.7283], ["O", 0.8342, 0.2479, 0.4942], ["O", 0.5104, 0.0255, 0.8895], ["O", 0.4359, 0.965, 0.4991], ["O", 0.8379, 0.2508, 0.5765], ["N", 0.4559, 0.9587, 0.7014], ["Zr", 0.7566, 0.2425, 0.633], ["O", 0.7894, 0.0175, 0.5519], ["Zr", 0.6543, 0.5809, 0.774], ["N", 0.2623, 0.3513, 0.9261], ["Zr", 0.5239, 0.8608, 0.8055], ["O", 0.8721, 0.051, 0.7339], ["Zr", 0.9237, 0.1258, 0.5319], ["O", 0.6424, 0.9616, 0.6429], ["O", 0.8509, 0.0053, 0.8378], ["O", 0.3376, 0.9359, 0.9721], ["Zr", 0.0706, 0.0382, 0.6387], ["Zr", 0.2942, 0.5518, 0.6859], ["O", 0.5856, 0.2012, 0.6141], ["N", 0.9278, 0.9186, 0.4886], ["O", 0.7467, 0.2197, 0.8652], ["O", 0.0017, 0.8513, 0.7826], ["Hf", 0.4105, 0.86, 0.5555], ["Zr", 0.6174, 0.7063, 0.9091], ["O", 0.5154, 0.3124, 0.5389], ["Zr", 0.4911, 0.3656, 0.5989], ["Zr", 0.4416, 0.0941, 0.7466], ["Zr", 0.1435, 0.7376, 0.7656], ["O", 0.6358, 0.3962, 0.6434], ["O", 0.3476, 0.238, 0.6113], ["O", 0.0046, 0.8538, 0.8784], ["O", 0.28, 0.7042, 0.805], ["Zr", 0.0502, 0.9973, 0.7474], ["O", 0.0248, 0.5019, 0.518], ["Zr", 0.0528, 0.7404, 0.6513], ["Zr", 0.1846, 0.3997, 0.8605], ["O", 0.6969, 0.2284, 0.7007]]}, "structure_after_r2scan": {"lattice_angstrom": [[11.361, 0.0, 0.0], [0.0, 11.361, 0.0], [0.0, 0.0, 31.063]], "sites_fractional": [["Ge", 0.0039, 0.9894, 0.4445], ["Ge", 0.2191, 0.183, 0.4697], ["Ge", 0.0599, 0.5456, 0.4651], ["Ge", 0.2664, 0.7539, 0.4723], ["Ge", 0.5126, 0.0062, 0.4521], ["Ge", 0.7197, 0.2133, 0.4555], ["Ge", 0.5172, 0.5343, 0.4488], ["Ge", 0.8069, 0.8044, 0.4735], ["Ge", 0.1327, 0.3663, 0.4205], ["Ge", 0.364, 0.1162, 0.4103], ["Ge", 0.1451, 0.8575, 0.4111], ["Ge", 0.3601, 0.6348, 0.4108], ["Ge", 0.627, 0.3732, 0.4135], ["Ge", 0.8646, 0.1185, 0.4054], ["Ge", 0.6387, 0.8609, 0.4166], ["Ge", 0.8879, 0.6372, 0.4214], ["Ge", 0.0001, 0.2541, 0.3683], ["Ge", 0.2463, 0.9944, 0.3639], ["Ge", 0.0014, 0.749, 0.3673], ["Ge", 0.2465, 0.4936, 0.3679], ["Ge", 0.4957, 0.2511, 0.3679], ["Ge", 0.7423, 0.9899, 0.3644], ["Ge", 0.5015, 0.7486, 0.3675], ["Ge", 0.757, 0.5056, 0.3705], ["Ge", 0.125, 0.125, 0.32], ["Ge", 0.375, 0.375, 0.32], ["Ge", 0.125, 0.625, 0.32], ["Ge", 0.375, 0.875, 0.32], ["Ge", 0.625, 0.125, 0.32], ["Ge", 0.875, 0.375, 0.32], ["Ge", 0.625, 0.625, 0.32], ["Ge", 0.875, 0.875, 0.32], ["Ge", 0.0, 0.0, 0.2743], ["Ge", 0.25, 0.25, 0.2743], ["Ge", 0.0, 0.5, 0.2743], ["Ge", 0.25, 0.75, 0.2743], ["Ge", 0.5, 0.0, 0.2743], ["Ge", 0.75, 0.25, 0.2743], ["Ge", 0.5, 0.5, 0.2743], ["Ge", 0.75, 0.75, 0.2743], ["Ge", 0.125, 0.375, 0.2286], ["Ge", 0.375, 0.125, 0.2286], ["Ge", 0.125, 0.875, 0.2286], ["Ge", 0.375, 0.625, 0.2286], ["Ge", 0.625, 0.375, 0.2286], ["Ge", 0.875, 0.125, 0.2286], ["Ge", 0.625, 0.875, 0.2286], ["Ge", 0.875, 0.625, 0.2286], ["Ge", 0.0, 0.25, 0.1829], ["Ge", 0.25, 0.0, 0.1829], ["Ge", 0.0, 0.75, 0.1829], ["Ge", 0.25, 0.5, 0.1829], ["Ge", 0.5, 0.25, 0.1829], ["Ge", 0.75, 0.0, 0.1829], ["Ge", 0.5, 0.75, 0.1829], ["Ge", 0.75, 0.5, 0.1829], ["Ge", 0.125, 0.125, 0.1372], ["Ge", 0.375, 0.375, 0.1372], ["Ge", 0.125, 0.625, 0.1372], ["Ge", 0.375, 0.875, 0.1372], ["Ge", 0.625, 0.125, 0.1372], ["Ge", 0.875, 0.375, 0.1372], ["Ge", 0.625, 0.625, 0.1372], ["Ge", 0.875, 0.875, 0.1372], ["Ge", 0.9969, 0.0039, 0.091], ["Ge", 0.2471, 0.2508, 0.0908], ["Ge", 0.0027, 0.5023, 0.0892], ["Ge", 0.2536, 0.7433, 0.088], ["Ge", 0.5033, 0.9989, 0.0908], ["Ge", 0.7438, 0.2535, 0.0909], ["Ge", 0.489, 0.5097, 0.0908], ["Ge", 0.748, 0.7534, 0.0925], ["Ge", 0.1221, 0.3718, 0.04], ["Ge", 0.3823, 0.1307, 0.0474], ["Ge", 0.1204, 0.8731, 0.0477], ["Ge", 0.3655, 0.6101, 0.0345], ["Ge", 0.6144, 0.3817, 0.0482], ["Ge", 0.8615, 0.1223, 0.0446], ["Ge", 0.6271, 0.8724, 0.0441], ["Ge", 0.8743, 0.6329, 0.0474], ["Ge", 0.9345, 0.2985, 0.0052], ["Ge", 0.2458, 0.0089, 0.0086], ["Ge", 0.9742, 0.7764, 0.0003], ["Ge", 0.2779, 0.3983, 0.9832], ["Ge", 0.4708, 0.2854, 0.9995], ["Ge", 0.7643, 0.983, 0.9944], ["Ge", 0.536, 0.7182, 0.9969], ["Ge", 0.7386, 0.512, 0.0033], ["N", 0.5976, 0.1261, 0.4785], ["Zr", 0.1593, 0.5766, 0.5631], ["Zr", 0.6801, 0.893, 0.58], ["Zr", 0.5362, 0.3556, 0.699], ["O", 0.4336, 0.1929, 0.6837], ["O", 0.4852, 0.5494, 0.9009], ["N", 0.6505, 0.6166, 0.9729], ["O", 0.5157, 0.2787, 0.8566], ["Zr", 0.8573, 0.7734, 0.8329], ["Zr", 0.1847, 0.2801, 0.5693], ["O", 0.2216, 0.0513, 0.6703], ["O", 0.1069, 0.2182, 0.6287], ["N", 0.8551, 0.3564, 0.6628], ["O", 0.1577, 0.5759, 0.6346], ["O", 0.2553, 0.7677, 0.897], ["Hf", 0.1011, 0.2716, 0.7712], ["N", 0.532, 0.7191, 0.758], ["O", 0.0353, 0.7079, 0.5805], ["N", 0.5209, 0.2688, 0.9446], ["O", 0.1718, 0.3918, 0.6887], ["O", 0.1777, 0.5631, 0.8808], ["N", 0.8386, 0.399, 0.9824], ["O", 0.0311, 0.2537, 0.5377], ["N", 0.1759, 0.7091, 0.7002], ["Zr", 0.7537, 0.5235, 0.6511], ["O", 0.8654, 0.1068, 0.652], ["Zr", 0.3403, 0.6442, 0.859], ["O", 0.3938, 0.7183, 0.6701], ["O", 0.6912, 0.8487, 0.8074], ["Hf", 0.2314, 0.069, 0.8274], ["N", 0.8381, 0.8413, 0.6147], ["O", 0.2759, 0.2061, 0.7472], ["Zr", 0.921, 0.176, 0.8468], ["O", 0.5358, 0.4537, 0.7994], ["Zr", 0.4777, 0.049, 0.6371], ["O", 0.5451, 0.5241, 0.5728], ["Zr", 0.3708, 0.3601, 0.79], ["N", 0.0606, 0.1069, 0.8006], ["O", 0.3663, 0.9202, 0.6165], ["O", 0.0419, 0.6943, 0.9585], ["N", 0.7605, 0.7932, 0.8889], ["O", 0.7075, 0.876, 0.7198], ["O", 0.9603, 0.6241, 0.8513], ["N", 0.1651, 0.6414, 0.4921], ["O", 0.2681, 0.4342, 0.5629], ["N", 0.0073, 0.3457, 0.8335], ["Zr", 0.8564, 0.944, 0.9086], ["Zr", 0.5567, 0.7922, 0.6997], ["N", 0.7785, 0.7624, 0.5298], ["O", 0.0375, 0.4304, 0.5905], ["O", 0.5757, 0.0323, 0.7798], ["Zr", 0.6096, 0.1462, 0.9061], ["O", 0.1569, 0.1157, 0.9819], ["N", 0.5088, 0.7983, 0.9473], ["N", 0.5858, 0.6359, 0.4805], ["O", 0.9489, 0.3573, 0.7503], ["Hf", 0.4354, 0.3804, 0.8997], ["O", 0.1931, 0.91, 0.7418], ["Zr", 0.4779, 0.1485, 0.5307], ["N", 0.5477, 0.766, 0.5688], ["O", 0.6254, 0.6666, 0.654], ["O", 0.0134, 0.0096, 0.5742], ["N", 0.987, 0.1231, 0.902], ["Zr", 0.158, 0.1513, 0.9199], ["Zr", 0.9342, 0.8402, 0.5598], ["O", 0.0454, 0.171, 0.7145], ["Zr", 0.7459, 0.0016, 0.7803], ["Zr", 0.4651, 0.6425, 0.6123], ["Hf", 0.6501, 0.2967, 0.8115], ["Zr", 0.0813, 0.7065, 0.8976], ["Hf", 0.8586, 0.2299, 0.7179], ["O", 0.1996, 0.4184, 0.7861], ["O", 0.7961, 0.6414, 0.7917], ["O", 0.7566, 0.4312, 0.8051], ["Hf", 0.3829, 0.9009, 0.9113], ["O", 0.9228, 0.5885, 0.663], ["N", 0.7249, 0.0478, 0.943], ["N", 0.2421, 0.0226, 0.8892], ["O", 0.3169, 0.6954, 0.574], ["N", 0.8864, 0.8889, 0.9746], ["Hf", 0.9248, 0.4982, 0.802], ["O", 0.7886, 0.5135, 0.5882], ["O", 0.7752, 0.4838, 0.5063], ["O", 0.5176, 0.0028, 0.5703], ["N", 0.2871, 0.1833, 0.5218], ["N", 0.9905, 0.904, 0.6835], ["N", 0.2552, 0.2402, 0.8372], ["Hf", 0.6761, 0.6029, 0.5357], ["Zr", 0.0202, 0.4322, 0.6533], ["Zr", 0.2458, 0.2265, 0.6742], ["N", 0.4772, 0.7721, 0.8597], ["O", 0.0264, 0.5921, 0.7639], ["O", 0.7716, 0.1959, 0.7791], ["Zr", 0.2748, 0.8666, 0.6789], ["O", 0.367, 0.9891, 0.7962], ["O", 0.1491, 0.8676, 0.6286], ["Zr", 0.8131, 0.941, 0.6731], ["O", 0.3478, 0.4584, 0.8456], ["O", 0.6577, 0.4849, 0.7159], ["N", 0.4085, 0.4803, 0.6446], ["O", 0.5163, 0.2554, 0.7622], ["Zr", 0.8858, 0.3978, 0.5441], ["O", 0.0813, 0.098, 0.4769], ["O", 0.3897, 0.4372, 0.7287], ["O", 0.8317, 0.2466, 0.4936], ["O", 0.5016, 0.0206, 0.8893], ["O", 0.4299, 0.9645, 0.499], ["O", 0.8285, 0.2436, 0.5752], ["N", 0.4467, 0.95, 0.7], ["Zr", 0.7371, 0.2316, 0.6298], ["O", 0.7786, 0.0125, 0.5505], ["Zr", 0.6409, 0.5714, 0.7725], ["N", 0.2553, 0.3472, 0.9261], ["Zr", 0.5133, 0.8555, 0.8039], ["O", 0.8593, 0.0431, 0.7321], ["Zr", 0.9152, 0.118, 0.5319], ["O", 0.6396, 0.9697, 0.6409], ["O", 0.8371, 0.0032, 0.8381], ["O", 0.3288, 0.9351, 0.9706], ["Zr", 0.0587, 0.0316, 0.6385], ["Zr", 0.2846, 0.5461, 0.6854], ["O", 0.5627, 0.1962, 0.6037], ["N", 0.9206, 0.918, 0.4877], ["O", 0.7355, 0.2163, 0.8629], ["O", 0.9844, 0.845, 0.7819], ["Hf", 0.403, 0.8556, 0.5546], ["Zr", 0.6056, 0.7024, 0.9076], ["O", 0.4996, 0.317, 0.5336], ["Zr", 0.4726, 0.3657, 0.5947], ["Zr", 0.4328, 0.0888, 0.745], ["Zr", 0.1281, 0.7314, 0.7644], ["O", 0.6236, 0.3847, 0.6388], ["O", 0.33, 0.2379, 0.6116], ["O", 0.9924, 0.8467, 0.8768], ["O", 0.2624, 0.6967, 0.8046], ["Zr", 0.0371, 0.9912, 0.7464], ["O", 0.0218, 0.4925, 0.5169], ["Zr", 0.0433, 0.7329, 0.6511], ["Zr", 0.1701, 0.3957, 0.8574], ["O", 0.6808, 0.2214, 0.6956]]}, "definitions": "The barrier for holes is the channel's valence edge less the insulator's, and that for electrons is the insulator's conduction edge less the channel's. By our own rule, the glass's valence edge passes over one filled level for every 20 anions, which in oxides usually puts it 0.2 to 0.7 eV under the highest, and with nitrogen can put it further. Its conduction edge passes over up to as many empty levels that are spread over fewer than ten atoms.", "run_times": ["r²SCAN and HSE06 on the channel's crystal in our DFT code (8 atoms): 44 s on 16 vCPUs (Intel Xeon).", "melt, quench and vibrations of the glass with PET-MAD, 6 runs (96 atoms): 1,234 to 2,062 s each on 4 vCPUs (AMD EPYC, Intel Xeon).", "r²SCAN relaxation of the glass in our DFT code, 6 runs (96 atoms): 210 to 703 s each on 16 vCPUs (AMD EPYC, Intel Xeon).", "levels of the glass in our DFT code, once with HSE06 and twice with dielectric-dependent PBE0, 6 runs (96 atoms): 245 to 537 s each on 16 vCPUs (AMD EPYC, Intel Xeon).", "melt and quench of the insulator on the channel with PET-MAD, 10 runs (228 atoms): 616 to 1,154 s each on 16 vCPUs (AMD EPYC, Intel Xeon).", "r²SCAN relaxation of the stack in our DFT code, 10 runs (228 atoms): 273 to 1,086 s each on 16 vCPUs (AMD EPYC, Intel Xeon)."]}